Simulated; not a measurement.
{"formula": "Cs2AuBr4", "space_group": "P4/mmm", "property": "electric field gradients and quadrupole couplings", "method": {"name": "r²SCAN+rVV10", "program": "dft", "known_error": "These runs use the DFT code's usual PAW data, as the ground state did."}, "notes": ["The gradients are for atoms at rest. Vzz is the tensor's principal value of largest size. A coupling is the size of eQVzz/h, for the isotope's tabulated quadrupole moment Q (Stone, IAEA, INDC(NDS)-0833, 2021).", "Spin–orbit coupling is left out, which can move the gradients at and beside Au. In our tests it moved some heavy elements' by next to nothing, and Bi's in Bi₂Se₃ by over half.", "The gradients are those of the magnetic state, whose order, uneven filling of the orbitals or slight distortion can give a site a gradient or an asymmetry that the structure's symmetry forbids. Where it makes a site's atoms differ, the largest is given. An NQR line leaves out the hyperfine field of that order, which would split it.", "The remaining notes are on the crystal's structure and ground state.", "Without a U, the gap in r²SCAN+rVV10 of a compound with moments on an open d shell can be several times too narrow.", "r²SCAN+rVV10 can choose the wrong magnetic order, or give one to a crystal that really has none."], "caution": "The crystal's structure or ground state is in some doubt; see the notes after the results.", "values": {"sites": {"Cs": {"Vzz_1e21_V_per_m2": -3.06, "asymmetry": 0.54, "isotope": "133Cs", "quadrupole_coupling_size_MHz": 0.254, "highest_NQR_line_MHz": 0.053}, "Au": {"Vzz_1e21_V_per_m2": 21.1, "asymmetry": 0.0, "Vzz_axis": "along c", "isotope": "197Au", "quadrupole_coupling_size_MHz": 278, "highest_NQR_line_MHz": 139}, "Br": {"Vzz_1e21_V_per_m2": 36.5, "asymmetry": 0.18, "isotope": "79Br", "quadrupole_coupling_size_MHz": 273, "highest_NQR_line_MHz": 137}}}, "structure": {"cell": {"a": 7.795, "c": 4.754}, "sites": [["Cs", "2e", 0, 0.5, 0.5], ["Au", "1a", 0, 0, 0], ["Br", "4j", 0.234, 0.234, 0]], "relaxed_in": "r²SCAN+rVV10", "starting_structure": "a calculated one from the Alexandria database"}, "ground_state": {"method": "r²SCAN+rVV10", "program": "dft", "energy_above_hull_meV_per_atom": 76, "magnetic_order": "antiferromagnetic"}, "notes_on_the_results": {"notes": ["By Löwdin's projections in the DFT code, Au's d orbitals hold 9.55 electrons, and dxy + dx²−y² − (dxz + dyz)/2 − dz² is −0.30, with z along the axis of Vzz. These counts move charge from anions to cations, so they compare only between sites with like neighbours, and to about 0.03 electron. A positive imbalance makes Vzz more positive, but uneven p orbitals, which aren't counted, often outweigh it.", "The gradient at Au is less sure than the known error says. Those of linear gold(I) were 11 to 38% too small, and those of square-planar gold(III) up to 1.9 mm/s off, most of all where the measured one is near zero.", "The remaining notes are on the crystal's structure and ground state.", "Learned potentials relaxed some other structures of this formula and put them higher, and DFT didn't calculate them, so one may still be lower."]}, "run_times": {"this_property": ["r²SCAN+rVV10 single point with electric field gradients (14 atoms, 4×4×4 k-mesh, spin-polarised): 96 s on 4 vCPUs (Intel Xeon).", "r²SCAN+rVV10 single point (14 atoms, 4×4×4 k-mesh, spin-polarised): 43 s on 16 vCPUs (Intel Xeon).", "Together these used 18 vCPU-minutes."]}}